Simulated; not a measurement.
{"formula": "YRh6In5", "space_group": "Cmmm", "property": "electric field gradients and quadrupole couplings", "method": {"name": "r²SCAN", "program": "dft", "known_error": "In our tests on 74 crystals, 83 quadrupole couplings of various elements lay typically 10% from the measured ones, and within 25% four times in five, though small ones can be far off."}, "notes": ["The gradients are for atoms at rest. Vzz is the tensor's principal value of largest size. A coupling is the size of eQVzz/h, for the isotope's tabulated quadrupole moment Q (Stone, IAEA, INDC(NDS)-0833, 2021). A site's number counts its element's sites in the structure's order.", "Spin–orbit coupling is left out, which can move the gradients at and beside In. In our tests it moved some heavy elements' by next to nothing, and Bi's in Bi₂Se₃ by over half."], "caution": "Some of these results are doubtful; see the notes after them.", "structure": {"cell": {"a": 4.516, "b": 13.557, "c": 6.64}, "sites": [["Y", "2a", 0, 0, 0], ["Rh", "4l", 0, 0.5, 0.2618], ["Rh", "8n", 0, 0.1701, 0.2553], ["In", "2d", 0, 0, 0.5], ["In", "4i", 0, 0.3335, 0], ["In", "4j", 0, 0.334, 0.5]], "relaxed_in": "r²SCAN", "starting_structure": "a calculated one from the Alexandria database"}, "values": {"sites": {"Y": {"Vzz_1e21_V_per_m2": 0.43, "asymmetry": 0.78}, "Rh1": {"Vzz_1e21_V_per_m2": -2.28, "asymmetry": 0.92}, "Rh2": {"Vzz_1e21_V_per_m2": 2.35, "asymmetry": 0.3}, "In1": {"Vzz_1e21_V_per_m2": -5.11, "asymmetry": 0.58, "Vzz_axis": "along c", "isotope": "115In", "quadrupole_coupling_size_MHz": 95.4, "highest_NQR_line_MHz": 15.5}, "In2": {"Vzz_1e21_V_per_m2": 0.96, "asymmetry": 0.07, "Vzz_axis": "along c", "isotope": "115In", "quadrupole_coupling_size_MHz": 17.9, "highest_NQR_line_MHz": 2.99}, "In3": {"Vzz_1e21_V_per_m2": 1.18, "asymmetry": 0.16, "Vzz_axis": "along a", "isotope": "115In", "quadrupole_coupling_size_MHz": 22.1, "highest_NQR_line_MHz": 3.67}}}, "ground_state": {"method": "r²SCAN", "program": "dft", "energy_above_hull_meV_per_atom": 3, "magnetic_order": "none"}, "notes_on_the_results": {"notes": ["At In2, a coarser mesh of k-points changes the gradient by 6%.", "By Löwdin's projections, In1's p orbital along the axis of Vzz holds 0.77 electrons, and the two across it 0.67 each on average; In2's p orbital along the axis of Vzz holds 0.70 electrons, and the two across it 0.73 each on average; In3's p orbital along the axis of Vzz holds 0.70 electrons, and the two across it 0.71 each on average. These counts move charge from anions to cations, so they compare only between sites with like neighbours, and to about 0.03 electron. In our tests an imbalance of under 0.2 electron followed the gradient poorly.", "At Y, Rh1 and Rh2, a coarser mesh of k-points may change the gradient by up to a quarter, or by 0.04 × 10²¹ V/m² where it is small.", "Where the asymmetry is near 1, Vzz's sign and axis say little."]}, "run_times": {"this_property": ["r²SCAN single point with electric field gradients (12 atoms, 900 k-points): 16 s on 16 vCPUs (AMD EPYC).", "r²SCAN single point with electric field gradients (12 atoms, 432 k-points): 28 s on 4 vCPUs (AMD EPYC).", "r²SCAN single point (12 atoms, 432 k-points): 44 s on 4 vCPUs (AMD EPYC).", "Together these used 9.1 vCPU-minutes."]}}